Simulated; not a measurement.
{"series": "Capture at the levels of B_C in 4H-SiC", "what_changes": "the charge", "about": "These values are gathered from the members' own records, and the series may have further members that aren't given here. A pair of members is compared in the methods that have both. The methods disagree on it if two put it in opposite orders, each by more than any stated margin, and it's otherwise too close to tell if one is within that margin. Signs are counted likewise. A percentage is null where the mean size is within the margin. Agreement between methods doesn't show that they're right.", "quantities": [{"quantity": "the level above the valence band, in eV", "methods_and_checks": ["DFT, in supercells of 120 to 224 sites, with the screened hybrid HSE06, r²SCAN with 1/ε∞ of exact exchange (DD-r²SCAN), the middle-range hybrid HISS and plain r²SCAN. Each has its own band edges and its own curves, along the line between the two charges' minima. A small v is a vacancy. HSE06's levels passed their lab check, missing 55 measured ones, mostly in Si, Ge and GaN, by 0.13 eV on average (10% of the gap), while HISS's and r²SCAN's failed it. HSE06's differences within a host missed by 0.14 eV, nearly their own mean size, its only three in oxides were about 0.4 eV too shallow, and no gate oxide or silicon nitride was checked."], "members": [{"member": "(+1/0)", "note": "It lies on the quasi-cubic site of C. Its own record has further notes. It's outside the gap in r²SCAN.", "DD-r²SCAN": 0.23, "HISS": 0.25, "r²SCAN": -0.09}, {"member": "(0/-1)", "note": "It lies on the quasi-cubic site of C.", "HSE06": 0.6, "DD-r²SCAN": 0.75, "HISS": 0.82, "r²SCAN": 0.35}]}, {"quantity": "the mean of the two charges' relaxation energies, in eV", "methods_and_checks": ["DFT, in supercells of 120 to 224 sites, with the screened hybrid HSE06, r²SCAN with 1/ε∞ of exact exchange (DD-r²SCAN), the middle-range hybrid HISS and plain r²SCAN. Each has its own band edges and its own curves, along the line between the two charges' minima. A small v is a vacancy. These missed their lab check: 20 in HSE06, mostly in GaN, were too large by 0.17 eV on average (53% of their mean), as an offset and not a factor, though changes within a host were good to 28%."], "members": [{"member": "(+1/0)", "note": "It lies on the quasi-cubic site of C. Its own record has further notes.", "HSE06": 0.33, "DD-r²SCAN": 0.33, "HISS": 0.44, "r²SCAN": 0.2}, {"member": "(0/-1)", "note": "It lies on the quasi-cubic site of C. r²SCAN's rests on an extended curve.", "HSE06": 0.38, "DD-r²SCAN": 0.39, "HISS": 0.49, "r²SCAN": 0.29}], "agreement": {"margin": 0.03, "all methods": {"on_each_member's_sign": {"agree": 2, "disagree": 0}, "on_each_pair's_order": {"disagree": 0}}, "DD-r²SCAN against HSE06": {"on_each_member's_sign": {"agree": 2, "disagree": 0}, "on_each_pair's_order": {"disagree": 0}, "mean_difference": 0.005, "mean_absolute_difference_as_percent_of_the_mean_size": 1.4, "mean_absolute_difference_in_changes_between_members_as_percent_of_their_mean_size": 20.0}, "HISS against HSE06": {"on_each_member's_sign": {"agree": 2, "disagree": 0}, "on_each_pair's_order": {"disagree": 0}, "mean_difference": 0.11, "mean_absolute_difference_as_percent_of_the_mean_size": 31.0, "mean_absolute_difference_in_changes_between_members_as_percent_of_their_mean_size": 0.0}, "r²SCAN against HSE06": {"on_each_member's_sign": {"agree": 2, "disagree": 0}, "on_each_pair's_order": {"disagree": 0}, "mean_difference": -0.11, "mean_absolute_difference_as_percent_of_the_mean_size": 31.0, "mean_absolute_difference_in_changes_between_members_as_percent_of_their_mean_size": 80.0}}}, {"quantity": "the classical barrier to capturing a hole, in eV, where the level is in the gap and the curves give one under 2.5", "methods_and_checks": ["DFT, in supercells of 120 to 224 sites, with the screened hybrid HSE06, r²SCAN with 1/ε∞ of exact exchange (DD-r²SCAN), the middle-range hybrid HISS and plain r²SCAN. Each has its own band edges and its own curves, along the line between the two charges' minima. A small v is a vacancy. These missed their lab check: half of 16 in HSE06 were 0.12 to 2.3 eV where the measured activation energy is under 0.09, so a high one doesn't show that the real capture is slow."], "members": [{"member": "(+1/0)", "note": "It lies on the quasi-cubic site of C. Its own record has further notes.", "HSE06": 0.04, "DD-r²SCAN": 0.0, "HISS": 0.02}, {"member": "(0/-1)", "note": "It lies on the quasi-cubic site of C. HSE06's, DD-r²SCAN's, HISS's and r²SCAN's rest on an extended curve.", "HSE06": 0.08, "r²SCAN": 0.01}]}]}